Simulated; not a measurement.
{"formula": "Mn", "space_group": "Im-3m", "property": "optical response and colour of a metal", "method": {"name": "r²SCAN", "program": "dft", "known_error": "In our tests on 21 metals, its reflectance near 633 nm missed the measured one by 4 percentage points in the median, but by 19 to 28 in copper, TiN and AuAl₂, and in an earlier test by 38 in VN."}, "notes": ["The spectrum is that of independent particles, without local fields or spin–orbit coupling. The free electrons' damping isn't calculated, but taken as 0.1 eV. The transitions between bands are smeared by 0.1 eV, and their lifetimes, which would smooth peaks and dips, are left out.", "A reflectance is a flat surface's at normal incidence, and the colour is that of its mirror reflection in daylight. They and ε are means over polarisations. The film is free-standing and has that mean ε, and the sunlight is AM1.5G. The sphere is far smaller than the wavelength, and a value for a range is a mean over photon energy. The dip is the lowest clear local minimum from 390 to 750 nm, and its place is only rough.", "These are the figures of the magnetic order that is given, and can change much with that order. The plasma energy and colour can be far off if the moments are false.", "The lowest plasmon is taken as the first energy at which ε₁ rises through zero with an ε₂ under 2, or under 5 if that zero is sharp. The strongest peak of energy loss can lie far higher.", "The remaining notes are on the crystal's structure and ground state.", "r²SCAN can give a metal moments that are too large, or that the real one lacks, and can choose the wrong order.", "r²SCAN's large moments on Mn made several metals' volumes over 5% too large in our tests."], "values": {"unscreened_plasma_energy_of_free_electrons_eV": 5.94, "lowest_plasmon_eV": 6.31, "interband_onset_eV": null, "reflectance_percent": {"450 nm": 30, "550 nm": 36, "633 nm": 33, "650 nm": 32}, "permittivity_at_633_nm": {"ε1": 3.5, "ε2": 8.0}, "dip_in_reflectance": {"wavelength_nm": 400, "reflectance_percent": 29}, "interband_ε2": {"0.5 eV": 9.3, "0.75 eV": 4.7, "1 eV": 2.8, "1.25 eV": 4.4, "1.5 eV": 5.1, "2 eV": 8.1, "3 eV": 6.6, "5 eV": 10}, "colour_CIELAB": {"L*": 66, "a*": -4, "b*": 6, "C*": 7}, "sunlight_absorbed_by_an_opaque_piece_percent": 47, "daylight_through_a_10_nm_film_percent": 44, "absorption_of_a_small_sphere_in_water_um2_per_um3": {"400 to 700 nm": 18, "700 to 1350 nm": 14}, "mean_interband_ε2_from_800_to_2500_nm": 4.6}, "structure": {"cell": {"a": 3.103}, "sites": [["Mn", "2a", 0, 0, 0]], "relaxed_in": "r²SCAN", "starting_structure": "a calculated one from the Alexandria database"}, "ground_state": {"method": "r²SCAN", "program": "dft", "energy_above_hull_meV_per_atom": 0, "magnetic_order": "antiferromagnetic"}, "notes_on_the_results": {"notes": ["The mean ε₁ first rises through zero at 1.70 eV, but with an ε₂ of 6.2 that is too damped to count as a plasmon. The lowest zero that is sharp, or has little loss, is the plasmon at 6.31 eV.", "Up to 8 eV, the mean ε₂ of the transitions between bands has local peaks of 9.1 at 2.2 eV, 22 at 4.0 eV and 6.8 at 7.1 eV. It is already over 1 at 0.3 eV, the lowest energy that is looked at, so no onset is given. A clear window, in which it stays under 1 just above the plasmon, is looked for only where the plasmon lies under 5 eV.", "Between 0.5 and 5 eV, a small sphere of it in water absorbs with its most prominent peak at 1.55 eV, where its cross-section for each volume is 27 μm² per μm³ and ε is −2.9 + 6.1i. By 5 eV that cross-section has risen further, to 51. The sphere's plasmon needs ε₁ near −3.5 and a small ε₂.", "The remaining notes are on the crystal's structure and ground state.", "The crystal's relaxation began in space group P6_3/mmc with 6 atoms in the primitive cell, and didn't keep that symmetry, though it ended within 0.03 Å of some that it had lacked."]}, "run_times": {"this_property": ["r²SCAN single point with independent-particle optics (2 atoms, 6,750 k-points, 36 bands, k·p interpolation between the k-points, spin-polarised): 33 s on 4 vCPUs (AMD EPYC)."]}}